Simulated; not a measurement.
{"material": "amorphous Sc₀.₈Dy₀.₂O₀.₉₁N₀.₃₉ on GaN", "family": "amorphous insulators on GaN and silicon carbide", "design": {"channel": "GaN", "host": "Sc", "guest": "Dy", "share": 0.2, "nitrogen": 0.3}, "what": "one cell of amorphous Sc₀.₈Dy₀.₂O₀.₉₁N₀.₃₉", "formula": "Dy9Sc37N18O42", "method": "Quenched from the melt with the learned potential PET-MAD, which also gave the vibrations, and relaxed with its cell in r²SCAN (our DFT code). The gap with vibrations is from one snapshot, so its difference from the gap at rest is noisy. A gap is at Γ. It passes over one filled level for every 20 anions, and up to as many empty ones that are spread over fewer than ten atoms. The optical permittivity is from r²SCAN in VASP.", "check_against_measurements": {"summary": "Barriers for holes were compared with 18 photoemission values from three groups, mostly of simple oxides on GaN. A change of insulator within one group's values was 0.63 eV off, against 1.03 eV for predicting no change, but among the metal oxides alone it was hardly better than predicting no change. Barriers for electrons failed the same check (1.6 eV off, no better than no change), and oxynitrides, the interface's own dipole and the other properties are unchecked.", "properties": {"barrier for holes": {"bar": "missed, with an error in a change of 0.63 eV, where 0.5 was allowed and predicting no change gives 1.03", "least_change_taken_as_resolved": "0.65 eV"}}, "failed": {"barrier for electrons": "an error in a change of 1.63 eV, against a bar of 0.50 and 1.60 for predicting no change"}}, "known_limit": "Against 12 measured cases on GaN and SiC, ten of this method's conduction edges were within about 0.8 eV, as often high as low. MgO's was about 3 eV too low, and that of an oxide of Al and Ti 1.5 eV too high. So a change in the barrier for electrons between insulators was no better than predicting none. Where our DFT code holds a lanthanide's 4f shell in the core, it uses pslibrary's PAW files with an added f projector. That projector was set by agreement with VASP, so a repeat in VASP isn't wholly independent.", "caveats": ["The learned potential treated Dy as Y. DFT has Dy with its 4f shell in the core, so the edges leave out any 4f levels.", "By our own rule, a cell is partly crystallised if its cations' strongest Bragg peak is over half a perfect crystal's. Glassy ones have 0.15 to 0.4 of it, and some lie between.", "The hybrid's gaps of these glasses can miss those of real films by about 2 eV either way. Silica's is 9.9 eV against a measured 8.9 (Afanas'ev and Stesmans, 2000), and MgO's barriers on GaN are 2.3 eV for holes and 0.1 for electrons, against a measured 1.2 and 2.8 (Supardan and colleagues, 2019)."], "quench_ps": 14.1, "partly_crystallised": false, "gap_ev": {"r2scan": 3.113, "hse06": 3.907, "dielectric_dependent_pbe0": 4.298, "dielectric_dependent_pbe0_with_vibrations": 4.117}, "cations": {"Dy": {"anions_around": 6.111, "median_bond_angstrom": 2.326}, "Sc": {"anions_around": 5.243, "median_bond_angstrom": 2.107}}, "largest_force_left_ev_angstrom": 0.04, "structure_from_learned_potential": {"lattice_angstrom": [[11.362, 0.0, 0.0], [0.0, 11.362, 0.0], [0.0, 0.0, 11.362]], "sites_fractional": [["O", 0.8904, 0.9083, 0.1673], ["Sc", 0.3126, 0.1792, 0.496], ["Sc", 0.3835, 0.9316, 0.6327], ["O", 0.1076, 0.1791, 0.4899], ["Dy", 0.571, 0.0476, 0.066], ["Dy", 0.8816, 0.1451, 0.4947], ["Dy", 0.09, 0.9166, 0.2198], ["Sc", 0.5606, 0.313, 0.9174], ["Sc", 0.787, 0.6754, 0.8031], ["Sc", 0.593, 0.8227, 0.5231], ["O", 0.0057, 0.0239, 0.3692], ["O", 0.6403, 0.5227, 0.4195], ["O", 0.4778, 0.912, 0.9578], ["Sc", 0.4983, 0.609, 0.3281], ["O", 0.8257, 0.4606, 0.2235], ["O", 0.8561, 0.691, 0.9813], ["O", 0.4413, 0.4382, 0.8885], ["Sc", 0.0027, 0.5506, 0.5784], ["O", 0.1065, 0.8008, 0.9166], ["O", 0.8892, 0.2434, 0.3088], ["O", 0.7931, 0.5037, 0.8256], ["N", 0.2948, 0.1308, 0.3167], ["O", 0.706, 0.3402, 0.0272], ["Sc", 0.0703, 0.157, 0.9947], ["Sc", 0.5925, 0.2179, 0.6604], ["N", 0.2011, 0.3052, 0.0322], ["O", 0.2742, 0.3515, 0.5527], ["O", 0.4351, 0.7504, 0.2279], ["N", 0.9418, 0.3812, 0.5351], ["N", 0.5875, 0.2501, 0.2869], ["N", 0.1853, 0.8426, 0.3886], ["O", 0.4848, 0.1943, 0.5094], ["Sc", 0.5748, 0.5719, 0.5972], ["Sc", 0.5968, 0.1008, 0.3936], ["Sc", 0.5739, 0.3526, 0.4416], ["Sc", 0.0956, 0.7892, 0.7421], ["O", 0.6269, 0.629, 0.1956], ["N", 0.1209, 0.3738, 0.3078], ["O", 0.1967, 0.271, 0.7713], ["Sc", 0.8857, 0.0807, 0.2298], ["O", 0.6938, 0.0281, 0.9159], ["Sc", 0.611, 0.8838, 0.8414], ["Sc", 0.4414, 0.6088, 0.8595], ["O", 0.2476, 0.5734, 0.2597], ["N", 0.0371, 0.9361, 0.6619], ["O", 0.424, 0.4308, 0.3455], ["O", 0.7614, 0.0363, 0.3504], ["Sc", 0.5508, 0.7355, 0.0754], ["Dy", 0.4054, 0.266, 0.2086], ["O", 0.5526, 0.9862, 0.25], ["Sc", 0.1089, 0.6773, 0.3587], ["Sc", 0.3166, 0.2155, 0.9149], ["Dy", 0.8596, 0.7937, 0.538], ["N", 0.9387, 0.6258, 0.4165], ["O", 0.0903, 0.7269, 0.1825], ["Sc", 0.946, 0.4086, 0.3568], ["Sc", 0.1256, 0.9769, 0.5017], ["O", 0.598, 0.6981, 0.8906], ["Sc", 0.1577, 0.4429, 0.141], ["N", 0.0529, 0.5188, 0.018], ["N", 0.2083, 0.0673, 0.9051], ["Sc", 0.0237, 0.6911, 0.0231], ["Sc", 0.0977, 0.3931, 0.8894], ["O", 0.8004, 0.8558, 0.8183], ["N", 0.2621, 0.053, 0.6091], ["N", 0.4702, 0.6924, 0.4902], ["Sc", 0.3177, 0.6742, 0.5901], ["Sc", 0.1438, 0.0883, 0.739], ["O", 0.2636, 0.8926, 0.1329], ["O", 0.949, 0.6866, 0.6858], ["Dy", 0.8585, 0.3517, 0.7295], ["O", 0.9279, 0.046, 0.9282], ["O", 0.7054, 0.2154, 0.5155], ["Sc", 0.7337, 0.2967, 0.2002], ["Dy", 0.3721, 0.9292, 0.3099], ["Sc", 0.7157, 0.8903, 0.2593], ["Dy", 0.8503, 0.4755, 0.0106], ["Sc", 0.1006, 0.3109, 0.6137], ["Sc", 0.1199, 0.1889, 0.3095], ["N", 0.945, 0.3002, 0.9272], ["O", 0.4787, 0.9534, 0.4708], ["N", 0.719, 0.7781, 0.3942], ["Sc", 0.8011, 0.1829, 0.9458], ["Sc", 0.8267, 0.9019, 0.9932], ["O", 0.8042, 0.9781, 0.5883], ["N", 0.4648, 0.2087, 0.0304], ["Sc", 0.2815, 0.7135, 0.1535], ["N", 0.2787, 0.8028, 0.7153], ["N", 0.5623, 0.3918, 0.6237], ["O", 0.3673, 0.6886, 0.0035], ["O", 0.5489, 0.9133, 0.688], ["Dy", 0.2867, 0.8898, 0.9342], ["Sc", 0.3964, 0.3888, 0.7005], ["O", 0.4555, 0.2311, 0.7804], ["O", 0.0484, 0.4508, 0.7269], ["O", 0.9624, 0.1729, 0.6885], ["Sc", 0.2552, 0.4536, 0.4031], ["O", 0.7616, 0.1341, 0.1169], ["O", 0.6752, 0.8588, 0.0833], ["Sc", 0.7637, 0.6109, 0.3232], ["Sc", 0.8859, 0.0026, 0.7395], ["O", 0.0533, 0.1049, 0.1593], ["O", 0.1754, 0.5842, 0.5077], ["O", 0.7084, 0.2435, 0.8004], ["O", 0.7001, 0.7033, 0.637], ["N", 0.4108, 0.5683, 0.6914]]}, "structure_after_r2scan": {"lattice_angstrom": [[11.17, -0.251, 0.023], [-0.251, 11.698, -0.174], [0.023, -0.174, 11.236]], "sites_fractional": [["O", 0.8937, 0.9127, 0.1673], ["Sc", 0.3082, 0.1808, 0.4973], ["Sc", 0.3665, 0.9226, 0.6188], ["O", 0.1108, 0.187, 0.4909], ["Dy", 0.5744, 0.0409, 0.0586], ["Dy", 0.8923, 0.1602, 0.4877], ["Dy", 0.092, 0.9189, 0.2151], ["Sc", 0.566, 0.3082, 0.9158], ["Sc", 0.7858, 0.6629, 0.8182], ["Sc", 0.5997, 0.8393, 0.535], ["O", 0.0105, 0.034, 0.3622], ["O", 0.6297, 0.5335, 0.4184], ["O", 0.4815, 0.8983, 0.9572], ["Sc", 0.491, 0.6255, 0.3304], ["O", 0.8238, 0.4562, 0.2246], ["O", 0.8583, 0.6618, 0.9897], ["O", 0.4467, 0.4292, 0.8966], ["Sc", 0.003, 0.5496, 0.582], ["O", 0.0977, 0.8086, 0.9298], ["O", 0.8983, 0.2454, 0.3027], ["O", 0.7913, 0.4932, 0.8251], ["N", 0.2949, 0.132, 0.3142], ["O", 0.7117, 0.3305, 0.0265], ["Sc", 0.0741, 0.1606, 0.9917], ["Sc", 0.5876, 0.2297, 0.6525], ["N", 0.21, 0.3048, 0.0309], ["O", 0.2805, 0.3577, 0.5507], ["O", 0.441, 0.7663, 0.2327], ["N", 0.9451, 0.3768, 0.5307], ["N", 0.5925, 0.254, 0.2879], ["N", 0.1843, 0.8507, 0.3881], ["O", 0.4841, 0.2031, 0.5008], ["Sc", 0.5711, 0.5808, 0.5956], ["Sc", 0.6032, 0.1096, 0.3953], ["Sc", 0.5585, 0.3663, 0.4312], ["Sc", 0.0754, 0.8024, 0.7509], ["O", 0.6228, 0.633, 0.1936], ["N", 0.1291, 0.3773, 0.3026], ["O", 0.1918, 0.2677, 0.7672], ["Sc", 0.8888, 0.0815, 0.2264], ["O", 0.7001, 0.0193, 0.8997], ["Sc", 0.6134, 0.8679, 0.8354], ["Sc", 0.4499, 0.5941, 0.8764], ["O", 0.26, 0.5876, 0.2696], ["N", 0.0115, 0.9321, 0.6488], ["O", 0.4201, 0.4284, 0.331], ["O", 0.7678, 0.0393, 0.3553], ["Sc", 0.5537, 0.7396, 0.0777], ["Dy", 0.4081, 0.2592, 0.2026], ["O", 0.5561, 0.9967, 0.2471], ["Sc", 0.1133, 0.6822, 0.3636], ["Sc", 0.3215, 0.2129, 0.9083], ["Dy", 0.8559, 0.7825, 0.5504], ["N", 0.9394, 0.618, 0.4195], ["O", 0.0904, 0.7289, 0.1885], ["Sc", 0.9514, 0.4141, 0.352], ["Sc", 0.1156, 0.9777, 0.4966], ["O", 0.6056, 0.6923, 0.897], ["Sc", 0.179, 0.446, 0.139], ["N", 0.0682, 0.5165, 0.0227], ["N", 0.2071, 0.0671, 0.8962], ["Sc", 0.0272, 0.6834, 0.0271], ["Sc", 0.105, 0.3915, 0.8885], ["O", 0.8148, 0.8426, 0.8306], ["N", 0.2556, 0.0507, 0.6049], ["N", 0.4608, 0.6965, 0.5005], ["Sc", 0.3122, 0.6698, 0.6107], ["Sc", 0.1309, 0.0911, 0.7334], ["O", 0.2689, 0.8947, 0.1294], ["O", 0.9498, 0.6792, 0.6927], ["Dy", 0.8579, 0.3469, 0.7252], ["O", 0.9329, 0.0536, 0.9169], ["O", 0.7135, 0.2033, 0.5281], ["Sc", 0.7416, 0.2914, 0.1979], ["Dy", 0.3748, 0.9398, 0.3082], ["Sc", 0.7169, 0.8917, 0.2645], ["Dy", 0.8563, 0.4679, 0.0107], ["Sc", 0.1087, 0.3201, 0.6129], ["Sc", 0.1227, 0.1941, 0.3046], ["N", 0.9482, 0.3004, 0.9227], ["O", 0.4858, 0.9573, 0.472], ["N", 0.7194, 0.7764, 0.3939], ["Sc", 0.8024, 0.1835, 0.9378], ["Sc", 0.8326, 0.9191, 0.9917], ["O", 0.756, 0.9381, 0.6046], ["N", 0.4698, 0.1972, 0.0232], ["Sc", 0.284, 0.7222, 0.1565], ["N", 0.2568, 0.807, 0.7173], ["N", 0.5628, 0.4, 0.6193], ["O", 0.3708, 0.6781, 0.0122], ["O", 0.5208, 0.8956, 0.6973], ["Dy", 0.2847, 0.8954, 0.9262], ["Sc", 0.3981, 0.3926, 0.7032], ["O", 0.4509, 0.2367, 0.7728], ["O", 0.0511, 0.449, 0.7286], ["O", 0.9472, 0.1654, 0.6843], ["Sc", 0.2586, 0.461, 0.4036], ["O", 0.7663, 0.1274, 0.1088], ["O", 0.6794, 0.8657, 0.0833], ["Sc", 0.76, 0.6113, 0.3199], ["Sc", 0.8618, 0.9998, 0.733], ["O", 0.0589, 0.1042, 0.1534], ["O", 0.1744, 0.5852, 0.5118], ["O", 0.7033, 0.2413, 0.799], ["O", 0.6976, 0.7013, 0.6504], ["N", 0.4078, 0.568, 0.7061]]}, "run_times": ["r²SCAN and HSE06 on the channel's crystal in our DFT code (4 atoms): 11 s on 16 vCPUs (Intel Xeon).", "melt, quench and vibrations of the glass with PET-MAD, 6 runs (106 atoms): 1,124 to 1,541 s each on 4 vCPUs (AMD EPYC, Intel Xeon).", "r²SCAN relaxation of the glass in our DFT code, 6 runs (106 atoms): 292 to 595 s each on 16 vCPUs (Intel Xeon).", "levels of the glass in our DFT code, once with HSE06 and twice with dielectric-dependent PBE0, 6 runs (106 atoms): 327 to 682 s each on 16 vCPUs (Intel Xeon).", "melt and quench of the insulator on the channel with PET-MAD, 10 runs (291 atoms): 860 to 1,630 s each on 16 vCPUs (AMD EPYC, Intel Xeon).", "r²SCAN relaxation of the stack in our DFT code, 10 runs (381 atoms): 470 to 1,633 s each on 16 vCPUs (Intel Xeon)."]}